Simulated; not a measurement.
{"series": "Atoms on a site of S, in monolayer GeS", "what_changes": "what is put in", "about": "These values are gathered from the members' own records, and the series may have further members that aren't given here. A pair of members is compared in the methods that have both. The methods disagree on it if two put it in opposite orders, each by more than any stated margin, and it's otherwise too close to tell if one is within that margin. Signs are counted likewise. A percentage is null where the mean size is within the margin. Agreement between methods doesn't show that they're right.", "quantities": [{"quantity": "the neutral defect's formation energy, with every element from its own phase, in eV", "methods_and_checks": ["Plane-wave DFT, of single defects or pairs in free-standing monolayers, in cells of 72 to 252 sites at Γ, with no spin–orbit coupling. Each charge's lowest shape and spin was searched for, and charged cells are corrected to a lone defect. HSE06, r²SCAN+rVV10 and rev-vdW-DF2 are relaxed on their own lattices. The screened hybrid, whose exact exchange follows the sheet's screening, is a single point on HSE06's structure. X_Y is X on a site of Y, v a vacancy, ad an adatom and i an interstitial. The levels missed their lab check, by about 15% of the gap against 12 that were measured on substrates, and ordered those no better than chance. HSE06's type of doping was right in 24 of 26 cases. No formation energy was checked against a measurement."], "members": [{"member": "v_S", "HSE06": 1.98, "r²SCAN+rVV10": 2.04, "rev-vdW-DF2": 2.02}, {"member": "H_S", "HSE06": 2.26, "r²SCAN+rVV10": 2.24, "rev-vdW-DF2": 2.29}, {"member": "B_S", "note": "At the charge 0 the same atoms were 0.4 eV lower as another defect, in HSE06, which isn't counted.", "HSE06": 3.37, "r²SCAN+rVV10": 3.46, "rev-vdW-DF2": 3.65}, {"member": "C_S", "HSE06": 4.09, "r²SCAN+rVV10": 3.99, "rev-vdW-DF2": 4.09}, {"member": "N_S", "HSE06": 2.19, "r²SCAN+rVV10": 1.89, "rev-vdW-DF2": 1.99}, {"member": "O_S", "HSE06": -1.28, "r²SCAN+rVV10": -1.5, "rev-vdW-DF2": -1.51}, {"member": "F_S", "note": "At the charge 0, r²SCAN+rVV10 has another shape or spin than HSE06, and rev-vdW-DF2 starts from that.", "HSE06": -1.14, "r²SCAN+rVV10": -1.26, "rev-vdW-DF2": -1.21}, {"member": "Si_S", "note": "At the charge 0 the same atoms were 0.5 eV lower as another defect, in HSE06, which isn't counted.", "HSE06": 2.71, "r²SCAN+rVV10": 2.8, "rev-vdW-DF2": 2.63}, {"member": "P_S", "HSE06": 1.77, "r²SCAN+rVV10": 1.74, "rev-vdW-DF2": 1.68}, {"member": "Cl_S", "note": "At the charge 0 the same atoms were 0.1 eV lower as another defect, in HSE06, which isn't counted.", "HSE06": 0.71, "r²SCAN+rVV10": 0.55, "rev-vdW-DF2": 0.53}, {"member": "Ge_S", "note": "At the charge 0 the same atoms were 0.4 eV lower as another defect, in HSE06, which isn't counted.", "HSE06": 2.47, "r²SCAN+rVV10": 2.5, "rev-vdW-DF2": 2.29}, {"member": "As_S", "HSE06": 1.72, "r²SCAN+rVV10": 1.73, "rev-vdW-DF2": 1.7}, {"member": "Se_S", "HSE06": 0.11, "r²SCAN+rVV10": 0.18, "rev-vdW-DF2": 0.21}, {"member": "Br_S", "HSE06": 1.03, "r²SCAN+rVV10": 1.14, "rev-vdW-DF2": 1.09}, {"member": "Sb_S", "HSE06": 2.03, "r²SCAN+rVV10": 2.07, "rev-vdW-DF2": 2.0}, {"member": "Te_S", "HSE06": 0.62, "r²SCAN+rVV10": 0.75, "rev-vdW-DF2": 0.72}, {"member": "I_S", "HSE06": 1.5, "r²SCAN+rVV10": 1.62, "rev-vdW-DF2": 1.54}, {"member": "Au_S", "HSE06": 2.09, "r²SCAN+rVV10": 2.14, "rev-vdW-DF2": 1.86}, {"member": "Bi_S", "HSE06": 2.24, "r²SCAN+rVV10": 2.28, "rev-vdW-DF2": 2.09}], "agreement": {"margin": 0.1, "all methods": {"on_each_member's_sign": {"agree": 19, "disagree": 0}, "on_each_pair's_order": {"agree": 156, "disagree": 4, "too_close_to_tell": 11}}, "r²SCAN+rVV10 against HSE06": {"on_each_member's_sign": {"agree": 19, "disagree": 0}, "on_each_pair's_order": {"agree": 159, "disagree": 2, "too_close_to_tell": 10}, "mean_difference": -0.00579, "mean_absolute_difference_as_percent_of_the_mean_size": 5.1, "mean_absolute_difference_in_changes_between_members_as_percent_of_their_mean_size": 8.8}, "rev-vdW-DF2 against HSE06": {"on_each_member's_sign": {"agree": 19, "disagree": 0}, "on_each_pair's_order": {"agree": 157, "disagree": 1, "too_close_to_tell": 13}, "mean_difference": -0.0426, "mean_absolute_difference_as_percent_of_the_mean_size": 6.0, "mean_absolute_difference_in_changes_between_members_as_percent_of_their_mean_size": 10.2}}}, {"quantity": "the (+1/0) level, in eV above the middle of each method's own gap", "methods_and_checks": ["Plane-wave DFT, of single defects or pairs in free-standing monolayers, in cells of 72 to 252 sites at Γ, with no spin–orbit coupling. Each charge's lowest shape and spin was searched for, and charged cells are corrected to a lone defect. HSE06, r²SCAN+rVV10 and rev-vdW-DF2 are relaxed on their own lattices. The screened hybrid, whose exact exchange follows the sheet's screening, is a single point on HSE06's structure. X_Y is X on a site of Y, v a vacancy, ad an adatom and i an interstitial. The levels missed their lab check, by about 15% of the gap against 12 that were measured on substrates, and ordered those no better than chance. HSE06's type of doping was right in 24 of 26 cases. No formation energy was checked against a measurement."], "members": [{"member": "v_S", "note": "HSE06's gap is 2.46 eV. At the charge +1, r²SCAN+rVV10 has another shape or spin than HSE06, and rev-vdW-DF2 starts from that.", "HSE06": -0.9, "screened hybrid": -0.92, "r²SCAN+rVV10": -0.95, "rev-vdW-DF2": -0.71}, {"member": "H_S", "note": "HSE06's gap is 2.46 eV.", "HSE06": -0.17, "screened hybrid": -0.34, "r²SCAN+rVV10": -0.37, "rev-vdW-DF2": -0.13}, {"member": "B_S", "note": "HSE06's gap is 2.46 eV. At the charge 0 the same atoms were 0.4 eV lower as another defect, in HSE06, which isn't counted.", "HSE06": -0.85, "screened hybrid": -1.0, "r²SCAN+rVV10": -0.95, "rev-vdW-DF2": -0.69}, {"member": "C_S", "note": "HSE06's gap is 2.46 eV.", "HSE06": -1.22, "screened hybrid": -1.26, "r²SCAN+rVV10": -1.31}, {"member": "N_S", "note": "HSE06's gap is 2.46 eV.", "HSE06": -1.01, "screened hybrid": -1.14, "r²SCAN+rVV10": -1.17, "rev-vdW-DF2": -1.02}, {"member": "O_S", "note": "No such level was found in or near the gap."}, {"member": "F_S", "note": "HSE06's gap is 2.46 eV. At the charge 0, r²SCAN+rVV10 has another shape or spin than HSE06, and rev-vdW-DF2 starts from that.", "HSE06": -0.14, "screened hybrid": -0.22, "r²SCAN+rVV10": -0.22, "rev-vdW-DF2": 0.11}, {"member": "Si_S", "note": "HSE06's gap is 2.46 eV. At the charge 0 the same atoms were 0.5 eV lower as another defect, in HSE06, which isn't counted.", "HSE06": -0.96, "screened hybrid": -0.98, "r²SCAN+rVV10": -0.96, "rev-vdW-DF2": -0.77}, {"member": "P_S", "note": "HSE06's gap is 2.46 eV.", "HSE06": -0.91, "screened hybrid": -1.09, "r²SCAN+rVV10": -1.13, "rev-vdW-DF2": -0.84}, {"member": "Cl_S", "note": "HSE06's gap is 2.46 eV. At the charge 0 the same atoms were 0.1 eV lower as another defect, in HSE06, which isn't counted.", "HSE06": 0.01, "screened hybrid": -0.01, "r²SCAN+rVV10": -0.03, "rev-vdW-DF2": 0.27}, {"member": "Ge_S", "note": "HSE06's gap is 2.46 eV. At the charge 0 the same atoms were 0.4 eV lower as another defect, in HSE06, which isn't counted.", "HSE06": -1.02, "screened hybrid": -1.04, "r²SCAN+rVV10": -1.06, "rev-vdW-DF2": -0.86}, {"member": "As_S", "note": "HSE06's gap is 2.46 eV. At the charge +1, r²SCAN+rVV10 has another shape or spin than HSE06, and rev-vdW-DF2 starts from that.", "HSE06": -1.03, "screened hybrid": -1.2, "r²SCAN+rVV10": -1.08, "rev-vdW-DF2": -0.85}, {"member": "Se_S", "note": "HSE06's gap is 2.46 eV. The defect overlaps its images, so this value depends on the cell's size. In r²SCAN+rVV10 it moves by -0.13 eV from Γ to the zone's boundary. In HSE06 and the screened hybrid the perfect sheet's own level for trapped holes is deeper than this one or within 0.2 eV of it, so in this step the defect holds them little better, if at all. At the charge +1, r²SCAN+rVV10 has another shape or spin than HSE06, and rev-vdW-DF2 starts from that. At the charge +1 the carrier is lower when spread over the cell in HSE06 and r²SCAN+rVV10, where a higher state that holds it is counted.", "HSE06": -1.64, "screened hybrid": -1.71, "r²SCAN+rVV10": -1.98, "rev-vdW-DF2": -1.99}, {"member": "Br_S", "note": "HSE06's gap is 2.46 eV.", "HSE06": 0.04, "screened hybrid": 0.02, "r²SCAN+rVV10": -0.02, "rev-vdW-DF2": 0.25}, {"member": "Sb_S", "note": "HSE06's gap is 2.46 eV.", "HSE06": -0.91, "screened hybrid": -1.04, "r²SCAN+rVV10": -0.93, "rev-vdW-DF2": -0.73}, {"member": "Te_S", "note": "HSE06's gap is 2.46 eV. In HSE06 and the screened hybrid the perfect sheet's own level for trapped holes is deeper than this one or within 0.2 eV of it, so in this step the defect holds them little better, if at all. At the charge +1, r²SCAN+rVV10 has another shape or spin than HSE06, and rev-vdW-DF2 starts from that. At the charge +1 the carrier is lower when spread over the cell in r²SCAN+rVV10, where a higher state that holds it is counted.", "HSE06": -1.53, "screened hybrid": -1.6, "r²SCAN+rVV10": -1.86, "rev-vdW-DF2": -1.85}, {"member": "I_S", "note": "HSE06's gap is 2.46 eV.", "HSE06": 0.03, "screened hybrid": 0.01, "r²SCAN+rVV10": -0.05, "rev-vdW-DF2": 0.21}, {"member": "Au_S", "note": "HSE06's gap is 2.46 eV.", "HSE06": -0.15, "screened hybrid": -0.23, "r²SCAN+rVV10": -0.21, "rev-vdW-DF2": -0.07}, {"member": "Bi_S", "note": "HSE06's gap is 2.46 eV.", "HSE06": -0.78, "screened hybrid": -0.92, "r²SCAN+rVV10": -0.86, "rev-vdW-DF2": -0.65}], "agreement": {"margin": 0.1, "all methods": {"on_each_member's_sign": {"agree": 13, "disagree": 1, "too_close_to_tell": 4}, "on_each_pair's_order": {"agree": 119, "disagree": 0, "too_close_to_tell": 34}}, "screened hybrid against HSE06": {"on_each_member's_sign": {"agree": 15, "disagree": 0, "too_close_to_tell": 3}, "on_each_pair's_order": {"agree": 122, "disagree": 0, "too_close_to_tell": 31}, "mean_difference": -0.085, "mean_absolute_difference_as_percent_of_the_mean_size": 11.5, "mean_absolute_difference_in_changes_between_members_as_percent_of_their_mean_size": 11.6}, "r²SCAN+rVV10 against HSE06": {"on_each_member's_sign": {"agree": 15, "disagree": 0, "too_close_to_tell": 3}, "on_each_pair's_order": {"agree": 123, "disagree": 0, "too_close_to_tell": 30}, "mean_difference": -0.111, "mean_absolute_difference_as_percent_of_the_mean_size": 15.0, "mean_absolute_difference_in_changes_between_members_as_percent_of_their_mean_size": 17.4}, "rev-vdW-DF2 against HSE06": {"on_each_member's_sign": {"agree": 12, "disagree": 1, "too_close_to_tell": 4}, "on_each_pair's_order": {"agree": 106, "disagree": 0, "too_close_to_tell": 30}, "mean_difference": 0.0941, "mean_absolute_difference_as_percent_of_the_mean_size": 24.5, "mean_absolute_difference_in_changes_between_members_as_percent_of_their_mean_size": 28.8}}}, {"quantity": "the (0/-1) level, in eV above the middle of each method's own gap", "methods_and_checks": ["Plane-wave DFT, of single defects or pairs in free-standing monolayers, in cells of 72 to 252 sites at Γ, with no spin–orbit coupling. Each charge's lowest shape and spin was searched for, and charged cells are corrected to a lone defect. HSE06, r²SCAN+rVV10 and rev-vdW-DF2 are relaxed on their own lattices. The screened hybrid, whose exact exchange follows the sheet's screening, is a single point on HSE06's structure. X_Y is X on a site of Y, v a vacancy, ad an adatom and i an interstitial. The levels missed their lab check, by about 15% of the gap against 12 that were measured on substrates, and ordered those no better than chance. HSE06's type of doping was right in 24 of 26 cases. No formation energy was checked against a measurement."], "members": [{"member": "v_S", "note": "HSE06's gap is 2.46 eV.", "HSE06": 0.85, "screened hybrid": 0.72, "r²SCAN+rVV10": 0.76, "rev-vdW-DF2": 0.79}, {"member": "H_S", "note": "HSE06's gap is 2.46 eV. At the charge -1, r²SCAN+rVV10 has another shape or spin than HSE06, and rev-vdW-DF2 starts from that. At the charge -1 the same atoms were 0.6 eV lower as another defect, in HSE06, which isn't counted.", "HSE06": 0.49, "screened hybrid": 0.52, "r²SCAN+rVV10": 0.5, "rev-vdW-DF2": 0.37}, {"member": "B_S", "note": "HSE06's gap is 2.46 eV. At the charge 0 the same atoms were 0.4 eV lower as another defect, in HSE06, which isn't counted.", "HSE06": 0.05, "screened hybrid": 0.02, "r²SCAN+rVV10": 0.01, "rev-vdW-DF2": 0.06}, {"member": "C_S", "note": "HSE06's gap is 2.46 eV.", "HSE06": 0.35, "screened hybrid": 0.27, "r²SCAN+rVV10": 0.24, "rev-vdW-DF2": 0.25}, {"member": "N_S", "note": "HSE06's gap is 2.46 eV.", "HSE06": -0.27, "screened hybrid": -0.27, "r²SCAN+rVV10": -0.28, "rev-vdW-DF2": -0.27}, {"member": "O_S", "note": "HSE06's gap is 2.46 eV.", "HSE06": 1.24, "screened hybrid": 1.19, "r²SCAN+rVV10": 1.18, "rev-vdW-DF2": 1.22}, {"member": "F_S", "note": "HSE06's gap is 2.46 eV. At the charge 0, r²SCAN+rVV10 has another shape or spin than HSE06, and rev-vdW-DF2 starts from that. At the charge -1 the same atoms were 0.2 eV lower as another defect, in r²SCAN+rVV10's rough search, which isn't counted.", "HSE06": 0.36, "screened hybrid": 0.35, "r²SCAN+rVV10": 0.29, "rev-vdW-DF2": 0.25}, {"member": "Si_S", "note": "HSE06's gap is 2.46 eV. At the charge 0 the same atoms were 0.5 eV lower as another defect, in HSE06, which isn't counted.", "HSE06": 0.51, "screened hybrid": 0.43, "r²SCAN+rVV10": 0.36, "rev-vdW-DF2": 0.39}, {"member": "P_S", "note": "HSE06's gap is 2.46 eV.", "HSE06": -0.17, "screened hybrid": -0.16, "r²SCAN+rVV10": -0.16, "rev-vdW-DF2": -0.13}, {"member": "Cl_S", "note": "HSE06's gap is 2.46 eV. At the charge 0 the same atoms were 0.1 eV lower as another defect, in HSE06, which isn't counted. At the charge -1 the same atoms were 0.4 eV lower as another defect, in r²SCAN+rVV10's rough search, which isn't counted.", "HSE06": 0.39, "screened hybrid": 0.39, "r²SCAN+rVV10": 0.33, "rev-vdW-DF2": 0.29}, {"member": "Ge_S", "note": "HSE06's gap is 2.46 eV. At the charge 0 the same atoms were 0.4 eV lower as another defect, in HSE06, which isn't counted.", "HSE06": 0.5, "screened hybrid": 0.41, "r²SCAN+rVV10": 0.41, "rev-vdW-DF2": 0.47}, {"member": "As_S", "note": "HSE06's gap is 2.46 eV.", "HSE06": -0.11, "screened hybrid": -0.12, "r²SCAN+rVV10": -0.11, "rev-vdW-DF2": -0.1}, {"member": "Se_S", "note": "HSE06's gap is 2.46 eV. In HSE06 and the screened hybrid the perfect sheet's own level for trapped electrons is deeper than this one or within 0.2 eV of it, so in this step the defect holds them little better, if at all. In HSE06 the charge -1 is never the lowest (negative U).", "HSE06": 1.52, "screened hybrid": 1.52}, {"member": "Br_S", "note": "HSE06's gap is 2.46 eV.", "HSE06": 0.41, "screened hybrid": 0.41, "r²SCAN+rVV10": 0.36, "rev-vdW-DF2": 0.31}, {"member": "Sb_S", "note": "HSE06's gap is 2.46 eV.", "HSE06": 0.0, "screened hybrid": 0.0, "r²SCAN+rVV10": -0.01, "rev-vdW-DF2": -0.06}, {"member": "Te_S", "note": "HSE06's gap is 2.46 eV. In HSE06 and the screened hybrid the perfect sheet's own level for trapped electrons is deeper than this one or within 0.2 eV of it, so in this step the defect holds them little better, if at all. At the charge -1 the carrier is lower when spread over the cell in HSE06 and r²SCAN+rVV10, where a higher state that holds it is counted.", "HSE06": 1.49, "screened hybrid": 1.5, "r²SCAN+rVV10": 1.62}, {"member": "I_S", "note": "HSE06's gap is 2.46 eV. At the charge -1 the same atoms were 0.4 eV lower as another defect, in HSE06, which isn't counted.", "HSE06": 0.44, "screened hybrid": 0.45, "r²SCAN+rVV10": 0.41, "rev-vdW-DF2": 0.34}, {"member": "Au_S", "note": "HSE06's gap is 2.46 eV.", "HSE06": 0.55, "screened hybrid": 0.55, "r²SCAN+rVV10": 0.55, "rev-vdW-DF2": 0.53}, {"member": "Bi_S", "note": "HSE06's gap is 2.46 eV.", "HSE06": 0.02, "screened hybrid": 0.02, "r²SCAN+rVV10": 0.02, "rev-vdW-DF2": 0.06}], "agreement": {"margin": 0.1, "all methods": {"on_each_member's_sign": {"agree": 15, "disagree": 0, "too_close_to_tell": 4}, "on_each_pair's_order": {"agree": 135, "disagree": 0, "too_close_to_tell": 36}}, "screened hybrid against HSE06": {"on_each_member's_sign": {"agree": 16, "disagree": 0, "too_close_to_tell": 3}, "on_each_pair's_order": {"agree": 137, "disagree": 0, "too_close_to_tell": 34}, "mean_difference": -0.0221, "mean_absolute_difference_as_percent_of_the_mean_size": 5.6, "mean_absolute_difference_in_changes_between_members_as_percent_of_their_mean_size": 7.8}, "r²SCAN+rVV10 against HSE06": {"on_each_member's_sign": {"agree": 15, "disagree": 0, "too_close_to_tell": 3}, "on_each_pair's_order": {"agree": 121, "disagree": 0, "too_close_to_tell": 32}, "mean_difference": -0.0344, "mean_absolute_difference_as_percent_of_the_mean_size": 11.2, "mean_absolute_difference_in_changes_between_members_as_percent_of_their_mean_size": 13.2}, "rev-vdW-DF2 against HSE06": {"on_each_member's_sign": {"agree": 13, "disagree": 0, "too_close_to_tell": 4}, "on_each_pair's_order": {"agree": 105, "disagree": 0, "too_close_to_tell": 31}, "mean_difference": -0.0494, "mean_absolute_difference_as_percent_of_the_mean_size": 15.5, "mean_absolute_difference_in_changes_between_members_as_percent_of_their_mean_size": 15.4}}}]}